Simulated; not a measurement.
{"formula": "C7H5LaO7S", "space_group": "P-1", "property": "spin–orbit splittings at the band edges", "method": {"name": "r²SCAN with spin–orbit coupling", "program": "dft", "known_error": "In our tests on 11 semiconductors with no atom heavier than tellurium, r²SCAN's split-off energies were typically 5% under the measured ones (in Carrier and Wei, arXiv:cond-mat/0403409), while its gaps are usually too narrow, and its spin splittings have had only one test against measurement (Sakano et al., arXiv:1205.3005)."}, "notes": ["The bands, and so the gap, were made self-consistent with spin–orbit coupling, with no atom moved.", "The crystal has an inversion, which with time reversal keeps every level twofold, so no band's spins are split.", "Coordinates of k are in the reciprocal axes of the conventional cell.", "The remaining notes are on the crystal's structure and ground state.", "The gap in r²SCAN+rVV10 is typically 20 to 30% too narrow, by our tests."], "values": {"r²SCAN_gap_without_the_coupling_eV": 3.43, "r²SCAN_gap_with_the_coupling_eV": 3.44, "valence_top_at": "zone-boundary point k = (0.5, 0, −0.5)", "conduction_bottom_at": "near k = (0.46, 0.04, −0.33)", "valence_spin_splitting_meV": 0, "valence_spin_splitting_coefficient_α_eV_Å": 0, "conduction_spin_splitting_meV": 0, "conduction_spin_splitting_coefficient_α_eV_Å": 0}, "structure": {"cell": {"a": 6.189, "b": 8.116, "c": 9.876, "alpha": 111.6, "beta": 93.8, "gamma": 93.27}, "sites": [["La", "2i", 0.2391, 0.3524, 0.044], ["H", "2i", 0.3184, 0.9284, 0.6044], ["H", "2i", 0.3267, 0.3293, 0.4507], ["H", "2i", 0.3262, 0.8132, 0.334], ["H", "2i", 0.31, 0.7901, 0.9344], ["H", "2i", 0.4067, 0.9283, 0.0837], ["C", "2i", 0.0042, 0.194, 0.4074], ["C", "2i", 0.0066, 0.6788, 0.2887], ["C", "2i", 0.1805, 0.8469, 0.533], ["C", "2i", 0.1818, 0.3562, 0.6478], ["C", "2i", 0.1835, 0.2966, 0.4967], ["C", "2i", 0.1849, 0.7834, 0.3831], ["C", "2i", 0.3836, 0.4485, 0.7389], ["O", "2i", 0.0214, 0.6112, 0.1457], ["O", "2i", 0.0732, 0.7401, 0.8303], ["O", "2i", 0.1321, 0.0453, 0.8457], ["O", "2i", 0.2359, 0.1045, 0.1839], ["O", "2i", 0.4245, 0.4255, 0.8603], ["O", "2i", 0.4378, 0.8202, 0.0058], ["O", "2i", 0.4821, 0.4598, 0.2987], ["S", "2i", 0.0097, 0.1198, 0.2184]], "relaxed_in": "r²SCAN+rVV10", "starting_structure": "a measured one from the Crystallography Open Database"}, "ground_state": {"method": "r²SCAN+rVV10", "program": "dft", "energy_above_hull_meV_per_atom": 159, "magnetic_order": "none"}, "notes_on_the_results": {"notes": ["Without the coupling, neither edge is a threefold level that lies clear of the other bands, so no split-off energy is given."]}, "run_times": {"this_property": ["r²SCAN single point, 2 runs (42 atoms): 9 s (24 k-points) and 31 s (96 k-points) on 16 vCPUs (AMD EPYC).", "r²SCAN single point with band energies, 2 runs (42 atoms, 24 k-points): 13 s (bands at 22 k-points) and 28 s (bands at 92 k-points) on 16 vCPUs (AMD EPYC).", "r²SCAN+SOC single point with band energies (42 atoms, 24 k-points, with a search for the band edges over many further k-points): 34 s on 16 vCPUs (AMD EPYC).", "Together these used 31 vCPU-minutes."]}}